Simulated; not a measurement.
{"formula": "C8H24AsGaSi2", "space_group": "P-1", "property": "relaxed structure and formation energy", "method": {"name": "r²SCAN+rVV10", "program": "dft", "known_error": "On molecular and organic crystals with hydrogen in our tests, none with a Hubbard U, it put 14 formation energies 0.1 eV per atom below their measured enthalpies, and made volumes 5% too small, on average. Its competing phases and elements may have used any of our builds. Put on one zero, their energies agreed within 0.13 meV per atom in nine of ten, but about one magnetic run in fifty ended in another state."}, "notes": ["The hull is built from a list of measured and predicted phases of these elements, in the same method. Most of those were relaxed by a learned potential and then loosely by DFT, which in a few left the potential's cell as it was.", "The formation energy leaves out zero-point energy, which matters with so much hydrogen.", "The cohesive energy is relative to free atoms, and not to free molecules.", "An organic compound can lie far above the hull and still keep, since its bonds change only over high barriers.", "The groups are judged by their atoms' distances, and leave out bonds to metals.", "A label such as Si1 counts that element's sites, in the structure's order.", "Our list of phases has no other structure of this formula, so none was compared.", "In a crystal of molecules, the gap in r²SCAN+rVV10 was typically 35 to 45% narrower than by G₀W₀ in our tests."], "structure": {"cell": {"a": 8.982, "b": 9.226, "c": 9.559, "alpha": 78.93, "beta": 81.56, "gamma": 66.11}, "sites": [["Ga", "2i", 0.0443, 0.1503, 0.0681], ["Si", "2i", 0.1934, 0.1223, 0.6566], ["Si", "2i", 0.2603, 0.6827, 0.2467], ["C", "2i", 0.1254, 0.1579, 0.4726], ["C", "2i", 0.1291, 0.6638, 0.8546], ["C", "2i", 0.249, 0.2918, 0.6758], ["C", "2i", 0.2741, 0.125, 0.0671], ["C", "2i", 0.2342, 0.4873, 0.2858], ["C", "2i", 0.3175, 0.7245, 0.4111], ["C", "2i", 0.3729, 0.9274, 0.6869], ["C", "2i", 0.4249, 0.6776, 0.1014], ["As", "2i", 0.0165, 0.8874, 0.1687], ["H", "2i", 0.0265, 0.2757, 0.4534], ["H", "2i", 0.0825, 0.0686, 0.454], ["H", "2i", 0.1432, 0.4056, 0.6678], ["H", "2i", 0.0989, 0.6558, 0.7506], ["H", "2i", 0.138, 0.5528, 0.9255], ["H", "2i", 0.1509, 0.4834, 0.3806], ["H", "2i", 0.2254, 0.1581, 0.392], ["H", "2i", 0.1858, 0.466, 0.1967], ["H", "2i", 0.224, 0.7354, 0.4999], ["H", "2i", 0.2982, 0.2739, 0.7784], ["H", "2i", 0.2811, 0.2428, 0.0504], ["H", "2i", 0.2485, 0.6712, 0.8411], ["H", "2i", 0.3228, 0.0618, 0.1698], ["H", "2i", 0.3414, 0.303, 0.5909], ["H", "2i", 0.34, 0.8348, 0.3891], ["H", "2i", 0.3537, 0.0585, -0.0164], ["H", "2i", 0.346, 0.8284, 0.6667], ["H", "2i", 0.3516, 0.3878, 0.3059], ["H", "2i", 0.4095, 0.9007, 0.7961], ["H", "2i", 0.4017, 0.6488, 0.0034], ["H", "2i", 0.4379, 0.7926, 0.0765], ["H", "2i", 0.4304, 0.6265, 0.4459], ["H", "2i", 0.4778, 0.9319, 0.6143], ["H", "2i", 0.4582, 0.4134, 0.8639]], "relaxed_in": "r²SCAN+rVV10", "before_relaxation": {"source": "a calculated one from the Materials Project", "space_group": "P-1", "cell": {"a": 9.388, "b": 9.788, "c": 10.026, "alpha": 77.58, "beta": 81.03, "gamma": 64.74}, "sites": [["Ga", "2i", 0.0318, 0.1452, 0.0728], ["Si", "2i", 0.174, 0.1422, 0.6663], ["Si", "2i", 0.2719, 0.6854, 0.2362], ["C", "2i", 0.1138, 0.1676, 0.4886], ["C", "2i", 0.1446, 0.6851, 0.8462], ["C", "2i", 0.2125, 0.3124, 0.6803], ["C", "2i", 0.2495, 0.1333, 0.0718], ["C", "2i", 0.2641, 0.4915, 0.2694], ["C", "2i", 0.323, 0.7216, 0.3965], ["C", "2i", 0.3595, 0.9616, 0.6956], ["C", "2i", 0.4294, 0.6898, 0.0963], ["As", "2i", 0.0253, 0.88, 0.1615], ["H", "2i", 0.0075, 0.2733, 0.4656], ["H", "2i", 0.0907, 0.0711, 0.4737], ["H", "2i", 0.1069, 0.4201, 0.663], ["H", "2i", 0.1247, 0.6922, 0.7393], ["H", "2i", 0.1476, 0.5746, 0.9033], ["H", "2i", 0.175, 0.4833, 0.3521], ["H", "2i", 0.209, 0.1765, 0.4124], ["H", "2i", 0.2368, 0.466, 0.1774], ["H", "2i", 0.2374, 0.7181, 0.4838], ["H", "2i", 0.25, 0.3016, 0.7818], ["H", "2i", 0.2555, 0.2406, 0.0155], ["H", "2i", 0.2602, 0.6867, 0.8485], ["H", "2i", 0.2785, 0.1195, 0.1774], ["H", "2i", 0.307, 0.3215, 0.6036], ["H", "2i", 0.3298, 0.8334, 0.3798], ["H", "2i", 0.3403, 0.0385, 0.0244], ["H", "2i", 0.341, 0.861, 0.6851], ["H", "2i", 0.3795, 0.4016, 0.2998], ["H", "2i", 0.4012, 0.9417, 0.7973], ["H", "2i", 0.4069, 0.668, 0.0005], ["H", "2i", 0.4384, 0.8007, 0.0755], ["H", "2i", 0.4396, 0.6327, 0.4251], ["H", "2i", 0.4544, 0.9703, 0.6189], ["H", "2i", 0.4553, 0.3991, 0.8723]]}}, "values": {"formation_energy_eV_per_atom": -0.206, "energy_above_hull_meV_per_atom": 69, "cohesive_energy_eV_per_atom": 3.91, "band_gap_eV": 4.31, "gap_is_direct": true, "least_direct_gap_eV": 4.31, "density_g_per_cm3": 1.5, "volume_Å3_per_atom": 9.84, "magnetic_order": "none", "covalent_groups_of_non_metals_per_formula_unit": {"C6H18AsSi2": 1, "CH3": 2}, "dimensions_of_bonding": 0, "is_polar": false, "nearest_neighbours_Å": {"C–H": 1.09, "Si–C": 1.87, "Ga–C": 1.97, "Si–As": 2.35}, "neighbours": {"Ga": "2 C at 1.97 and 1.98 Å (118° apart) and 2 As at 2.52 and 2.53 Å [GaC₂As₂, with angles of 87 to 118°]", "Si1 and Si2": "3 C at 1.87 Å and 1 As at 2.35 Å [SiC₃As tetrahedron]", "C1, C3, C5, C6, C7 and C8": "3 H at 1.09 to 1.10 Å and 1 Si at 1.87 Å", "C2 and C4": "3 H at 1.09 Å and 1 Ga at 1.97 to 1.98 Å", "As": "2 Si at 2.35 Å and 2 Ga at 2.52 and 2.53 Å", "H1, H2, H3, H4, H5, H6, H7, H8, H9, H10, H11, H12, H13, H14, H15, H16, H17, H18, H19, H20, H21, H22, H23 and H24": "1 C at 1.09 to 1.10 Å"}, "shortest_distances_of_other_pairs_Å": {"Ga–Ga": 3.67, "Si–Si": 3.78, "Ga–Si": 3.99}, "lowest_mixture_of_other_formulas": [{"formula": "CH4", "space_group": "I-43m", "share_of_atoms": 0.833, "formation_energy_eV_per_atom": -0.258, "structure_is_from": "the Materials Project"}, {"formula": "SiC", "space_group": "P6_3mc", "share_of_atoms": 0.111, "formation_energy_eV_per_atom": -0.324, "structure_is_from": "the Materials Project"}, {"formula": "GaAs", "space_group": "F-43m", "share_of_atoms": 0.056, "formation_energy_eV_per_atom": -0.441, "structure_is_from": "the Materials Project"}], "energy_above_that_mixture_meV_per_atom": 69}, "notes_on_the_results": {"notes": ["DFT reaches this structure both by itself and after a learned potential has taken the relaxation's first steps. No distortion of lower symmetry was looked for, except any that an order of spins or orbitals brings, so the crystal may be unstable against one.", "Through its 2 C and 2 As, Ga shares an edge with 1 Ga, and corners with 4 Si. Through its 3 C and 1 As, each Si shares corners with 2 Ga and 1 Si (Si–As–Si 107°).", "The strongest bonds, judged by their lengths, form separate Ga₂Si₄C₁₆As₂H₄₈ groups, and the shortest contact between those is H–H at 2.25 Å. Between atoms other than H it is C–C at 3.63 Å.", "The formation energy is relative to α-Ga, diamond Si, graphite, grey As and H₂ molecules.", "No moments survive from a start with parallel spins.", "The band gap is direct, at Γ."]}, "run_times": {"relaxation_and_ground_state": ["The learned potential PET-MAD, first guess at the structure, which DFT may not use (72 atoms): 47 s on 4 vCPUs (AMD EPYC).", "r²SCAN+rVV10 single point, 2 runs (72 atoms, 18 k-points, spin-polarised): 13 to 17 s each on 16 vCPUs (AMD EPYC).", "r²SCAN+rVV10 relaxation, 5 runs (72 atoms): from 12 s (8 k-points, 2 steps) to 49 s (18 k-points, 11 steps) on 16 vCPUs (AMD EPYC), summing to 2.5 min.", "r²SCAN+rVV10 single point with band energies, 2 runs (72 atoms, 18 k-points): 10 s (bands at 7 k-points) and 34 s (bands at 94 k-points) on 16 vCPUs (AMD EPYC).", "Together these used 63 vCPU-minutes."]}}